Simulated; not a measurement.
{"formula": "NdOs4P12", "space_group": "Im-3", "property": "surface energy and work function", "of": {"face": "(2 1 1)", "terminations": ["P, with P at 0.24 Å and NdOs2 at 0.47 Å beneath it as cut", "P, with P at 0.47 Å, P at 0.71 Å and Os2P2 at 0.95 Å beneath it as cut"]}, "method": {"name": "r²SCAN on a slab", "program": "our DFT code", "known_error": "In our r²SCAN tests, work functions were 0.2 eV too low on average and up to 0.7 (37 faces of 16 crystals), and five elements' mean surface energies within 21% of measurement; compounds' are untested."}, "notes": ["The surface stress is rough: in our test on one face of a metal, it went from 0.8 to 1.9 N/m with the mesh and the thickness.", "The cut breaks 10.0 Os–P (2.37 Å), 7.5 Nd–P (3.12 Å), 5.0 Nd–Os (3.51 Å) and 5.0 P–P (2.32 Å) bonds per nm², for the two new faces together.", "The slab's two sides differ, so its energy and stress are their means, and any pair of numbers is in the order of the terminations.", "The slab is bare and stoichiometric. A learned potential (PET-OMat) chose its cut and starting positions, from which r²SCAN relaxed it, with its middle held. A reconstruction may have been missed, and no other thickness was tried.", "The values leave out spin–orbit coupling.", "The remaining notes are on the crystal's structure and ground state.", "Nd is calculated as trivalent, with its 4f electrons held in the core, so their moment and levels are left out. Its PAW file is pslibrary's, regenerated with an added f projector that was set by agreement with VASP.", "The ground state's values with spin–orbit coupling are our DFT code's without it, plus the changes that VASP finds in r²SCAN, since our DFT code can't add it with our PAW files that hold 4f electrons in the core."], "values": {"mean_surface_energy_J_per_m2": 1.9, "work_function_eV": [4.34, 4.77], "mean_tensile_surface_stress_averaged_over_directions_N_per_m": 0.4, "outer_atoms_move_out_from_slab_middle_A": [{"P": -0.15}, {"P": -0.37}]}, "structure": {"cell": {"a": 8.099}, "sites": [["Nd", "2a", 0, 0, 0], ["Os", "8c", 0.25, 0.25, 0.25], ["P", "24g", 0, 0.1431, 0.357]], "relaxed_in": "r²SCAN", "starting_structure": "a calculated one from the Materials Project", "slab": {"atoms": 68, "thickness_A": 13.2, "surface_cell": {"a": 7.01, "b": 11.45, "gamma": 90.0}}}, "ground_state": {"method": "r²SCAN", "program": "our DFT code", "energy_above_hull_meV_per_atom": 15, "magnetic_order_without_4f_moments": "none"}, "notes_on_the_results": {"notes": ["Another cut of this face gives 1.86 J/m², as the mean of its two sides."]}, "run_times": {"this_property": ["The learned potential PET-OMat, first guess at the structure, which DFT may not use (17 atoms): 9 s on 4 vCPUs (AMD EPYC).", "The learned potential PET-OMat, screening and relaxations of candidate slabs, 4 runs: from 89 s (at most 112 atoms, 1 face) to 3.6 min (at most 112 atoms, 7 faces) on 16 vCPUs (AMD EPYC), summing to 9.5 min.", "Our DFT code, r²SCAN relaxation in a fixed cell, 5 runs (cell with vacuum): from 35 s (51 atoms, 25 k-points, 6 steps) to 6.8 min (68 atoms, 24 k-points, 11 steps) on 16 vCPUs, summing to 14 min.", "Our DFT code, r²SCAN single point, 9 runs: from 45 s (17 atoms, 768 k-points) to 3.0 min (68 atoms, 40 k-points, cell with vacuum) on 16 vCPUs, summing to 14 min.", "Together these used 10 vCPU-hours.", "These runs were for 5 cuts of its faces together."]}}